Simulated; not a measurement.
{"series": "AlN with 4 X on cation sites and 4 Ti on cation sites, in a cell of 48 formula units, as a film at +3% strain", "what_changes": "the element X", "about": "These values are gathered from the members' own records, and the series may have further members that aren't given here. A pair of members is compared in the methods that have both. The methods disagree on it if two put it in opposite orders, each by more than any stated margin, and it's otherwise too close to tell if one is within that margin. Signs are counted likewise. A percentage is null where the mean size is within the margin. Agreement between methods doesn't show that they're right.", "quantities": [{"quantity": "the wurtzite phase's gap, in eV", "methods_and_checks": ["DFT, from structures that the learned potential PET-MAD proposed. Each semilocal functional has its own relaxations, and any other method is a single point on those of r²SCAN+rVV10. A film is a bulk cell, strained from its own composition's stress-free wurtzite phase. The gap counts a defect's level. The nearest checks against measurements follow. The HSE06 gap, against AlScN, AlBN, AlYN and ZnMgO films: 12% off on 13 values (mark 10%); the changes are 39% off; 7 of 8 go the right way. This missed our marks."], "members": [{"member": "Mg", "r²SCAN+rVV10": 2.09, "r²SCAN": 2.1, "PBEsol": 1.8, "LDA": 1.77, "HSE06": 3.03}, {"member": "Ca", "r²SCAN+rVV10": 1.96, "r²SCAN": 1.96, "PBEsol": 1.71, "LDA": 1.68, "HSE06": 2.94}, {"member": "Zn", "r²SCAN+rVV10": 1.9, "r²SCAN": 1.91, "PBEsol": 1.64, "LDA": 1.62, "HSE06": 2.86}], "agreement": {"margin": 0.03, "all methods": {"on_each_member's_sign": {"agree": 3, "disagree": 0}, "on_each_pair's_order": {"agree": 3, "disagree": 0}}, "r²SCAN against r²SCAN+rVV10": {"on_each_member's_sign": {"agree": 3, "disagree": 0}, "on_each_pair's_order": {"agree": 3, "disagree": 0}, "mean_difference": 0.00667, "mean_absolute_difference_as_percent_of_the_mean_size": 0.3, "mean_absolute_difference_in_changes_between_members_as_percent_of_their_mean_size": 5.3}, "PBEsol against r²SCAN+rVV10": {"on_each_member's_sign": {"agree": 3, "disagree": 0}, "on_each_pair's_order": {"agree": 3, "disagree": 0}, "mean_difference": -0.267, "mean_absolute_difference_as_percent_of_the_mean_size": 13.4, "mean_absolute_difference_in_changes_between_members_as_percent_of_their_mean_size": 21.1}, "LDA against r²SCAN+rVV10": {"on_each_member's_sign": {"agree": 3, "disagree": 0}, "on_each_pair's_order": {"agree": 3, "disagree": 0}, "mean_difference": -0.293, "mean_absolute_difference_as_percent_of_the_mean_size": 14.8, "mean_absolute_difference_in_changes_between_members_as_percent_of_their_mean_size": 21.1}, "HSE06 against r²SCAN+rVV10": {"on_each_member's_sign": {"agree": 3, "disagree": 0}, "on_each_pair's_order": {"agree": 3, "disagree": 0}, "mean_difference": 0.96, "mean_absolute_difference_as_percent_of_the_mean_size": 48.4, "mean_absolute_difference_in_changes_between_members_as_percent_of_their_mean_size": 21.1}}}, {"quantity": "the barrier to uniform reversal by the layered hexagonal structure, in meV per formula unit", "methods_and_checks": ["DFT, from structures that the learned potential PET-MAD proposed. Each semilocal functional has its own relaxations, and any other method is a single point on those of r²SCAN+rVV10. A film is a bulk cell, strained from its own composition's stress-free wurtzite phase. A barrier is its top over the starting state, so it leaves out the larger climb from any lower structure on the way. Barriers have no measured values. The nearest checks against measurements follow, for r²SCAN+rVV10. The steepest slope of a uniform reversal's energy against its polarisation, in stress-free cells, against alloy films' coercive fields: 4.0 times as large on 9 values (mark 50%). This missed our marks. In clamped AlScN it's 6 times. Films switch by nuclei and moving walls. That slope's relative changes, against those of coercive fields: the changes are 39% off; 12 of 14 go the right way. This met our marks."], "members": [{"member": "Mg", "r²SCAN+rVV10": 121.9, "r²SCAN": 131.1, "PBEsol": 94.9, "LDA": 88.4, "HSE06": 122.3}, {"member": "Ca", "r²SCAN+rVV10": 173.3, "r²SCAN": 182.5, "PBEsol": 136.4, "LDA": 130.7, "HSE06": 173.3}, {"member": "Zn", "r²SCAN+rVV10": 160.8, "r²SCAN": 169.9, "PBEsol": 132.0, "LDA": 129.2, "HSE06": 162.5}], "agreement": {"margin": 2.0, "all methods": {"on_each_member's_sign": {"agree": 3, "disagree": 0}, "on_each_pair's_order": {"agree": 2, "disagree": 0, "too_close_to_tell": 1}}, "r²SCAN against r²SCAN+rVV10": {"on_each_member's_sign": {"agree": 3, "disagree": 0}, "on_each_pair's_order": {"agree": 3, "disagree": 0}, "mean_difference": 9.17, "mean_absolute_difference_as_percent_of_the_mean_size": 6.0, "mean_absolute_difference_in_changes_between_members_as_percent_of_their_mean_size": 0.2}, "PBEsol against r²SCAN+rVV10": {"on_each_member's_sign": {"agree": 3, "disagree": 0}, "on_each_pair's_order": {"agree": 3, "disagree": 0}, "mean_difference": -30.9, "mean_absolute_difference_as_percent_of_the_mean_size": 20.3, "mean_absolute_difference_in_changes_between_members_as_percent_of_their_mean_size": 19.3}, "LDA against r²SCAN+rVV10": {"on_each_member's_sign": {"agree": 3, "disagree": 0}, "on_each_pair's_order": {"agree": 2, "disagree": 0, "too_close_to_tell": 1}, "mean_difference": -35.9, "mean_absolute_difference_as_percent_of_the_mean_size": 23.6, "mean_absolute_difference_in_changes_between_members_as_percent_of_their_mean_size": 21.4}, "HSE06 against r²SCAN+rVV10": {"on_each_member's_sign": {"agree": 3, "disagree": 0}, "on_each_pair's_order": {"agree": 3, "disagree": 0}, "mean_difference": 0.7, "mean_absolute_difference_as_percent_of_the_mean_size": 0.5, "mean_absolute_difference_in_changes_between_members_as_percent_of_their_mean_size": 3.3}}}, {"quantity": "the barrier on the lowest free path found, in meV per formula unit", "methods_and_checks": ["DFT, from structures that the learned potential PET-MAD proposed. Each semilocal functional has its own relaxations, and any other method is a single point on those of r²SCAN+rVV10. A film is a bulk cell, strained from its own composition's stress-free wurtzite phase. A barrier is its top over the starting state, so it leaves out the larger climb from any lower structure on the way. On a free path the rows of atoms needn't reverse in step, so its barrier depends on the cell's size. The main method is r²SCAN+rVV10. The other methods have only the saddle that is highest in the main one. Barriers have no measured values. The nearest checks against measurements follow, for r²SCAN+rVV10. The steepest slope of a uniform reversal's energy against its polarisation, in stress-free cells, against alloy films' coercive fields: 4.0 times as large on 9 values (mark 50%). This missed our marks. In clamped AlScN it's 6 times. Films switch by nuclei and moving walls. That slope's relative changes, against those of coercive fields: the changes are 39% off; 12 of 14 go the right way. This met our marks."], "members": [{"member": "Mg", "r²SCAN+rVV10": 66.7, "r²SCAN": 64.9, "PBEsol": 63.0, "LDA": 64.7, "HSE06": 64.7}, {"member": "Ca", "r²SCAN+rVV10": 60.8, "r²SCAN": 58.7, "PBEsol": 57.5, "LDA": 59.3, "HSE06": 58.6}, {"member": "Zn", "r²SCAN+rVV10": 68.4, "r²SCAN": 66.2, "PBEsol": 65.0, "LDA": 67.3, "HSE06": 66.0}], "agreement": {"margin": 2.0, "all methods": {"on_each_member's_sign": {"agree": 3, "disagree": 0}, "on_each_pair's_order": {"agree": 2, "disagree": 0, "too_close_to_tell": 1}}, "r²SCAN against r²SCAN+rVV10": {"on_each_member's_sign": {"agree": 3, "disagree": 0}, "on_each_pair's_order": {"agree": 2, "disagree": 0, "too_close_to_tell": 1}, "mean_difference": -2.03, "mean_absolute_difference_as_percent_of_the_mean_size": 3.1, "mean_absolute_difference_in_changes_between_members_as_percent_of_their_mean_size": 5.3}, "PBEsol against r²SCAN+rVV10": {"on_each_member's_sign": {"agree": 3, "disagree": 0}, "on_each_pair's_order": {"agree": 2, "disagree": 0, "too_close_to_tell": 1}, "mean_difference": -3.47, "mean_absolute_difference_as_percent_of_the_mean_size": 5.3, "mean_absolute_difference_in_changes_between_members_as_percent_of_their_mean_size": 5.3}, "LDA against r²SCAN+rVV10": {"on_each_member's_sign": {"agree": 3, "disagree": 0}, "on_each_pair's_order": {"agree": 2, "disagree": 0, "too_close_to_tell": 1}, "mean_difference": -1.53, "mean_absolute_difference_as_percent_of_the_mean_size": 2.3, "mean_absolute_difference_in_changes_between_members_as_percent_of_their_mean_size": 11.8}, "HSE06 against r²SCAN+rVV10": {"on_each_member's_sign": {"agree": 3, "disagree": 0}, "on_each_pair's_order": {"agree": 2, "disagree": 0, "too_close_to_tell": 1}, "mean_difference": -2.2, "mean_absolute_difference_as_percent_of_the_mean_size": 3.4, "mean_absolute_difference_in_changes_between_members_as_percent_of_their_mean_size": 5.3}}}, {"quantity": "the polarisation that reverses by the layered hexagonal structure, in μC/cm²", "methods_and_checks": ["DFT, from structures that the learned potential PET-MAD proposed. Each semilocal functional has its own relaxations, and any other method is a single point on those of r²SCAN+rVV10. A film is a bulk cell, strained from its own composition's stress-free wurtzite phase. The nearest checks against measurements follow, for r²SCAN+rVV10. The polarisation, against the remanent one of AlScN, AlBN, AlYN, AlGdN, GaScN and ZnMgO films: 7% off on 15 values (mark 10%); the changes are 37% off; 6 of 6 go the right way. This met our marks."], "members": [{"member": "Mg", "r²SCAN+rVV10": 112.7, "r²SCAN": 113.2, "PBEsol": 110.3, "LDA": 111.2}, {"member": "Ca", "r²SCAN+rVV10": 111.3, "r²SCAN": 111.7, "PBEsol": 109.1, "LDA": 109.8}, {"member": "Zn", "r²SCAN+rVV10": 115.2, "r²SCAN": 115.6, "PBEsol": 113.1, "LDA": 114.2}], "agreement": {"margin": 0.3, "all methods": {"on_each_member's_sign": {"agree": 3, "disagree": 0}, "on_each_pair's_order": {"agree": 3, "disagree": 0}}, "r²SCAN against r²SCAN+rVV10": {"on_each_member's_sign": {"agree": 3, "disagree": 0}, "on_each_pair's_order": {"agree": 3, "disagree": 0}, "mean_difference": 0.433, "mean_absolute_difference_as_percent_of_the_mean_size": 0.4, "mean_absolute_difference_in_changes_between_members_as_percent_of_their_mean_size": 2.6}, "PBEsol against r²SCAN+rVV10": {"on_each_member's_sign": {"agree": 3, "disagree": 0}, "on_each_pair's_order": {"agree": 3, "disagree": 0}, "mean_difference": -2.23, "mean_absolute_difference_as_percent_of_the_mean_size": 2.0, "mean_absolute_difference_in_changes_between_members_as_percent_of_their_mean_size": 7.7}, "LDA against r²SCAN+rVV10": {"on_each_member's_sign": {"agree": 3, "disagree": 0}, "on_each_pair's_order": {"agree": 3, "disagree": 0}, "mean_difference": -1.33, "mean_absolute_difference_as_percent_of_the_mean_size": 1.2, "mean_absolute_difference_in_changes_between_members_as_percent_of_their_mean_size": 12.8}}}]}